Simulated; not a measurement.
{"series": "Guests put into the same voids of amorphous Ti₃₅Al₁₅N₅₀, in which only the guest changes", "guest": "Re", "host": "amorphous Ti₃₅Al₁₅N₅₀", "what": "One extra Re atom, put in turn into each cell's roomiest void and the roomiest that lies 4.5 Å or more from that, and the lowest way that was found out of the place in which it comes to rest. That can be the site of a host atom, which it has pushed away. These are single hops, often uphill or with neighbours moving too, and not a path across the film.", "method": "Plane-wave PAW DFT in our DFT code, in neutral cells at the host's own lattice, with a Gaussian smearing of 0.1 eV and no vibrational terms. r²SCAN relaxed the atoms to about 0.025 eV/Å, and ran climbing-image elastic bands to 0.06, at the one k-point (¼, ¼, ¼) and without the program's default test that a top has only one unstable direction. Its energies are single points with a search for lower electronic states, on a shifted 2×2×2 mesh, with a smooth cutoff centred on 510 eV, and are extrapolated to no smearing. PBEsol and RPBE have the same structures, scaled to the host's volume in that functional, with no relaxation or search of their own, so a very low barrier can come out negative. They start from r²SCAN's state, or for a foreign guest from V to Ni afresh, with a moment on it.", "search": "The learned potential PET-MAD-S 1.6 let the guest fall, up to six times, to any lower state that it found within 2 Å or behind a barrier under 0.3 eV. It then pulled it in up to 16 directions until it rested in a well 2 Å or more away, and relaxed up to six of those paths. r²SCAN ran up to four of the lowest. From r²SCAN's start, another learned potential then made bands to up to 32 points around the guest, and r²SCAN ran up to three of the lowest. Where r²SCAN met a lower start, both searches proposed again from there, for up to six rounds in all. r²SCAN's lowest band from the last start that moves the guest 1.8 Å or more is given, with any that ends in a well preferred.", "definitions": "The solution energy is the cell's with the guest, less the host's and that of an atom of the guest's element. Where the host relaxed to a lower state once the guest was taken out, that state is the reference (host_settled_by_eV). The barrier is the path's top over its start, and the top over the element is the sum of those two. Any settling of the glass along the path counts in its top and end. Where the guest's resting place includes the chief moves of a still lower state, which the same cell reached once a guest was taken out in another run, that one is the reference (host_settled_in_another_run_by_eV). An element's reference is its crystal, relaxed in each functional: hexagonal close-packed Re. A rate is (kT/h) exp(−barrier/kT), with that prefactor assumed, for a guest that is already at the start. It ignores the hop back, and so is no rate of diffusion. Neighbours lie within 0.45 Å of the sum of the two covalent radii. Charges and volumes are Bader's, and are null where the program warned of unstable basins at or beside the guest, and for Be, whose charges proved erratic. Moments are Hirshfeld's, and in a host that is otherwise no magnet a small one on the cell alone may be an artefact. atoms_near lists those within 3.6 Å of the guest, by their x, y and z from it in Å. band is at the one k-point, and gives each image's distance of the guest from its start in Å, and its energy in eV. Of the other bands, an unfinished one was usually stopped as too high, so its top is no saddle, and one to no well ends under 0.05 eV below its top. band's_warnings are the program's own codes. estimated_change_at_a_relaxed_volume_eV comes from the pressures and the bulk modulus, and isn't included in any value.", "lab_check": "This missed its check. It rests on three loose measurements of Cu's activation energy, with a mark of 25% on average. The last probably includes the energy of solution, and our mean top over the element is 58% under it. We found no value that we could use for amorphous Ta–N, Ta–Si–N, Ti–Si–N, W–N or a carbide. In 32 scored cases in metallic glasses the same barrier was on average 53% off, and too low in all. So these single hops' barriers and rates shouldn't be taken for those of long-range diffusion. No solution energy was checked.", "known_errors": "Sites differ, so in nitrides and carbides a case's mean solution energy has a standard error of about 0.24 eV (34% of its typical size), and its mean barrier one of 0.23 eV (18%). In other hosts those are 0.16 eV (26%) and 0.18 eV (16%). A missed path leaves a barrier too high, and a missed site leaves a solution energy too high and usually its barrier too low. A settling of the glass that no run exposed counts as binding, and leaves a solution energy too low. The later rounds of the search lowered the first round's top by over 0.1 eV in 161 of 791 voids. In 5% of hops the motion across the top is chiefly the host's, so the barrier of the guest's own step may differ. In 15 cases, a search twice as hard from another seed moved 90 solution energies by a mean of 0.24 eV (31% of their mean size): 22 down and 14 up by over 0.1 eV, and at worst by 2.0. It moved 88 barriers by a mean of 0.29 eV (22% of their mean size): 22 down and 24 up by over 0.1 eV, and at worst by 2.5. It moved those 15 cases' mean barriers by a mean of 0.16 eV (12% of their mean size). Going from the one k-point to the mesh moved 1309 barriers of voids and vacancies by a mean of 0.05 eV (5% of their mean size), and a 3×3×3 mesh then moved 16 voids' barriers by a mean of 0.02 eV (1% of their mean size). VASP's r²SCAN, on the same structures, differed from 23 barriers by a mean of 0.005 eV (0.5% of their mean size). The test of a top's order left 13 voids' barriers unchanged, 12 of them in metallic glasses. Three more, in trial cells of nitrides, gave no comparison, as the repeat found a lower start. No larger cell was tried.", "the_host": {"cells": "3 periodic cells with no surface, chosen from four or five for a low energy and no strong Bragg peak, though so small a cell can be partly ordered or demixed. Learned potentials quenched them from the melt (NEP89, under 1 GPa, at about 400 K/ps; PET-MAD-S 1.6 at about 200 K/ps), with springs to keep hot anions from pairing. The learned PET-MAD-S 1.6 annealed each briefly and kept whichever of 430 or more local disturbances, swaps of unlike atoms among them, lowered it, and r²SCAN relaxed it to about zero stress. Such a glass can still settle further, and a deposited film can be more porous, less pure or crystalline.", "atoms_in_a_cell": {"Al": 18, "N": 60, "Ti": 42}, "in_r²SCAN_without_spin": {"density_g_cm3": 4.16, "one_cell's_rough_bulk_modulus_GPa": 170, "states_at_the_Fermi_level_per_eV_and_atom": 0.29, "mean_Bader_charges_e": {"Al": 2.34, "N": -1.94, "Ti": 1.77}}}, "over_the_voids": {"solution_energy_eV": {"count": 6, "mean": {"r²SCAN": 2.25, "PBEsol": 1.81, "RPBE": 2.26}, "r²SCAN's_range": [0.89], "r²SCAN's_standard_error": 0.42, "methods'_agreement_beyond_0.05_eV": {"on_each_member's_sign": {"agree": 6, "disagree": 0}, "on_each_pair's_order": {"agree": 14, "disagree": 0, "too_close_to_tell": 1}}}, "barrier_eV": {"count": 6, "mean": {"r²SCAN": 1.78, "PBEsol": 1.91, "RPBE": 1.65}, "r²SCAN's_range": [0.68, 3.26], "r²SCAN's_standard_error": 0.36, "methods'_agreement_beyond_0.05_eV": {"on_each_member's_sign": {"agree": 6, "disagree": 0}, "on_each_pair's_order": {"agree": 14, "disagree": 0, "too_close_to_tell": 1}}}, "top_over_the_element_eV": {"count": 6, "mean": {"r²SCAN": 4.03, "PBEsol": 3.72, "RPBE": 3.91}, "r²SCAN's_range": [3.47], "r²SCAN's_standard_error": 0.21, "methods'_agreement_beyond_0.05_eV": {"on_each_member's_sign": {"agree": 6, "disagree": 0}, "on_each_pair's_order": {"agree": 12, "disagree": 0, "too_close_to_tell": 3}}}}, "voids": [{"cell": 1, "solution_energy_eV": {"r²SCAN": 2.97, "PBEsol": 2.66, "RPBE": 3.08}, "barrier_eV": {"r²SCAN": 0.68, "PBEsol": 0.9, "RPBE": 0.7}, "top_over_the_element_eV": {"r²SCAN": 3.65, "PBEsol": 3.56, "RPBE": 3.77}, "end_over_start_eV": {"r²SCAN": -0.01, "PBEsol": -0.17, "RPBE": -0.07}, "log10_of_the_hop's_rate_per_s": {"100 °C": {"r²SCAN": 3.7, "PBEsol": 0.7, "RPBE": 3.5, "spread": 3.0}, "400 °C": {"r²SCAN": 8.1, "PBEsol": 6.4, "RPBE": 7.9, "spread": 1.7}}, "host_settled_in_another_run_by_eV": {"r²SCAN": 0.3}, "in_r²SCAN": {"start's_distance_from_the_void_Å": 2.7, "at_the_start": {"neighbours": {"Al": {"count": 3, "shortest_Å": 2.56, "mean_Å": 2.76}, "N": {"count": 4, "shortest_Å": 2.15, "mean_Å": 2.2}, "Ti": {"count": 3, "shortest_Å": 2.5, "mean_Å": 2.68}}, "charge_e": 0.01, "volume_Å³": 21.9, "moment_μB": 0.0, "cell's_moment_μB": 0.7}, "host_atoms_displaced_over_1_Å_at_the_start": {"Al": 1, "N": 1, "Ti": 1}, "rise_in_the_cell's_pressure_on_insertion_GPa": 0.76, "estimated_change_at_a_relaxed_volume_eV": {"solution_energy": 0.02, "barrier": 0.0}, "at_the_top": {"neighbours": {"Al": {"count": 3, "shortest_Å": 2.69, "mean_Å": 2.73}, "N": {"count": 3, "shortest_Å": 2.05, "mean_Å": 2.1}, "Ti": {"count": 4, "shortest_Å": 2.49, "mean_Å": 2.74}}, "charge_e": -0.1, "volume_Å³": 21.6, "moment_μB": 0.7, "cell's_moment_μB": 0.7, "moment's_size_in_each_method_μB": {"r²SCAN": 0.7, "PBEsol": 0.1, "RPBE": 0.5}}, "moving_most_across_the_top": "the guest", "at_the_end": {"neighbours": {"Al": {"count": 1, "shortest_Å": 3.08, "mean_Å": 3.08}, "N": {"count": 3, "shortest_Å": 1.94, "mean_Å": 2.04}, "Ti": {"count": 7, "shortest_Å": 2.58, "mean_Å": 2.9}}, "charge_e": 0.28, "volume_Å³": 20.8, "moment_μB": 0.0, "cell's_moment_μB": 1.2}, "jump_Å": 2.96, "neighbours_left_behind": 7, "other_atoms_that_moved_over_1_Å": [], "band": [[0.0, 0.0], [0.2, 0.25], [0.8], [1.3, 0.57], [1.4, 0.59], [2.0, 0.38], [2.1, 0.26], [2.4, 0.02], [2.4, -0.11], [2.8, 0.15], [3.0, -0.09]], "band's_warnings": ["neb_end_point"], "other_bands'_tops_eV": ["0.85", "0.85", "0.85", "1.11 (unfinished)"], "moved_with_spin": false, "rise_in_the_cell's_pressure_from_start_to_top_GPa": 0.08}}, {"cell": 1, "solution_energy_eV": {"PBEsol": 1.36, "RPBE": 1.79}, "barrier_eV": {"PBEsol": 2.09, "RPBE": 1.84}, "top_over_the_element_eV": {"PBEsol": 3.45, "RPBE": 3.63}, "end_over_start_eV": {"PBEsol": 0.59, "RPBE": 0.49}, "log10_of_the_hop's_rate_per_s": {"100 °C": {"r²SCAN": -13.1, "PBEsol": -15.3, "RPBE": -11.9, "spread": 3.4}, "400 °C": {"r²SCAN": -1.2, "PBEsol": -2.5, "RPBE": -0.6, "spread": 1.9}}, "host_settled_by_eV": {"r²SCAN": 0.12}, "in_r²SCAN": {"start's_distance_from_the_void_Å": 1.3, "at_the_start": {"neighbours": {"Al": {"count": 2, "shortest_Å": 2.5, "mean_Å": 2.61}, "N": {"count": 5, "shortest_Å": 2.1, "mean_Å": 2.23}, "Ti": {"count": 6, "shortest_Å": 2.6, "mean_Å": 2.99}}, "charge_e": 0.08, "volume_Å³": 19.3, "moment_μB": 0.0, "atoms_near": "N 2.00 -0.60 0.24; N 0.89 1.54 1.27; N -2.07 -0.57 -0.49; N -0.99 1.72 -1.11; N -0.13 -1.24 2.05; Al -1.88 -0.60 1.54; Ti 2.20 1.09 -0.85; Al 0.00 1.04 -2.51; Ti 1.42 -2.33 -0.68; Ti -1.11 -1.83 -1.85; Ti 0.31 0.52 2.98; Al -2.77 1.06 -1.19; Ti 1.93 -1.66 2.00; Ti -0.62 -3.14 1.27; N -1.91 0.59 2.88"}, "host_atoms_displaced_over_1_Å_at_the_start": {}, "rise_in_the_cell's_pressure_on_insertion_GPa": 1.02, "estimated_change_at_a_relaxed_volume_eV": {"solution_energy": -0.03, "barrier": -0.06}, "at_the_top": {"neighbours": {"Al": {"count": 3, "shortest_Å": 2.62, "mean_Å": 2.92}, "N": {"count": 3, "shortest_Å": 2.11, "mean_Å": 2.22}, "Ti": {"count": 3, "shortest_Å": 2.41, "mean_Å": 2.57}}, "charge_e": 0.05, "volume_Å³": 20.7, "moment_μB": 0.0, "cell's_moment_μB": 0.6}, "moving_most_across_the_top": "the guest", "at_the_end": {"neighbours": {"Al": {"count": 2, "shortest_Å": 2.48, "mean_Å": 2.52}, "N": {"count": 2, "shortest_Å": 2.21, "mean_Å": 2.21}, "Ti": {"count": 5, "shortest_Å": 2.45, "mean_Å": 2.64}}, "charge_e": -1.47, "volume_Å³": 25.6, "moment_μB": 0.0, "cell's_moment_μB": 0.6}, "jump_Å": 2.82, "neighbours_left_behind": 9, "other_atoms_that_moved_over_1_Å": ["N 1.4", "Al 1.4"], "band": [[0.0, 0.0], [0.0, 0.28], [0.4, 0.81], [1.1, 1.98], [1.6, 1.41], [1.8, 0.95], [2.3, 1.08], [2.7, 0.35], [2.7, 0.44], [2.8, 0.66], [2.8, 0.35]], "other_bands'_tops_eV": ["2.36", "2.44", "2.67", "2.32 (unfinished)", "2.58 (unfinished)"], "moved_with_spin": false, "rise_in_the_cell's_pressure_from_start_to_top_GPa": 0.84}}, {"cell": 2, "solution_energy_eV": {"PBEsol": 2.8, "RPBE": 3.28}, "barrier_eV": {"PBEsol": 1.27, "RPBE": 1.16}, "top_over_the_element_eV": {"PBEsol": 4.07, "RPBE": 4.44}, "end_over_start_eV": {"PBEsol": 0.97, "RPBE": 0.66}, "log10_of_the_hop's_rate_per_s": {"100 °C": {"r²SCAN": -3.4, "PBEsol": -4.2, "RPBE": -2.8, "spread": 1.4}, "400 °C": {"r²SCAN": 4.1, "PBEsol": 3.7, "RPBE": 4.5, "spread": 0.8}}, "in_r²SCAN": {"start's_distance_from_the_void_Å": 0.7, "at_the_start": {"neighbours": {"Al": {"count": 3, "shortest_Å": 2.5, "mean_Å": 2.83}, "N": {"count": 4, "shortest_Å": 1.94, "mean_Å": 2.06}, "Ti": {"count": 5, "shortest_Å": 2.72, "mean_Å": 2.8}}, "charge_e": 0.57, "volume_Å³": 16.7, "moment_μB": 0.0, "cell's_moment_μB": 0.3}, "host_atoms_displaced_over_1_Å_at_the_start": {"Al": 1}, "rise_in_the_cell's_pressure_on_insertion_GPa": 1.1, "estimated_change_at_a_relaxed_volume_eV": {"solution_energy": -0.03, "barrier": 0.0}, "at_the_top": {"neighbours": {"Al": {"count": 2, "shortest_Å": 2.62, "mean_Å": 2.76}, "N": {"count": 4, "shortest_Å": 2.04, "mean_Å": 2.16}, "Ti": {"count": 5, "shortest_Å": 2.45, "mean_Å": 2.79}}, "charge_e": 0.57, "volume_Å³": 16.4, "moment_μB": 0.0, "atoms_near": "N -0.12 -1.58 -1.28; N 2.05 0.48 -0.38; N -0.79 1.98 -0.48; N -1.99 -0.63 0.92; Ti 1.75 -1.67 -0.38; Ti -1.17 -2.30 0.25; Ti 1.01 1.60 -1.78; Al -2.39 1.06 0.08; Ti 2.41 0.17 1.58; Al -0.04 2.69 1.10; N 0.25 -2.47 1.56; N -0.90 1.65 2.36; N -2.94 0.26 -1.55; Ti 0.46 -1.27 -3.12; N 1.83 2.31 1.78; N 1.24 -0.28 3.21; Al -0.12 -1.54 3.17"}, "moving_most_across_the_top": "the guest", "at_the_end": {"neighbours": {"Al": {"count": 2, "shortest_Å": 2.73, "mean_Å": 2.81}, "N": {"count": 3, "shortest_Å": 2.02, "mean_Å": 2.1}, "Ti": {"count": 7, "shortest_Å": 2.33, "mean_Å": 2.82}}, "charge_e": -0.01, "volume_Å³": 18.8, "moment_μB": 0.0, "cell's_moment_μB": 0.5}, "jump_Å": 2.63, "neighbours_left_behind": 7, "other_atoms_that_moved_over_1_Å": ["Al 1.1"], "band": [[0.0, 0.0], [0.2, 0.24], [0.2, 0.19], [0.2, -0.03], [0.7, 0.55], [1.2, 1.01], [1.4, 0.75], [1.4, 0.38], [1.9, 1.18], [2.5, 0.87], [2.6, 0.72]], "band's_warnings": ["neb_end_point"], "other_bands'_tops_eV": ["1.27", "1.56", "1.69", "1.70 (unfinished)", "1.75 (unfinished)"], "moved_with_spin": false, "rise_in_the_cell's_pressure_from_start_to_top_GPa": 0.07}}, {"cell": 2, "solution_energy_eV": {"r²SCAN": 3.0, "PBEsol": 2.46, "RPBE": 2.91}, "end_over_start_eV": {"r²SCAN": 0.42, "PBEsol": 0.37, "RPBE": 0.5}, "log10_of_the_hop's_rate_per_s": {"100 °C": {"r²SCAN": -8.8, "PBEsol": -13.6, "RPBE": -7.5, "spread": 6.1}, "400 °C": {"r²SCAN": 1.1, "PBEsol": -1.6, "RPBE": 1.8, "spread": 3.4}}, "in_r²SCAN": {"start's_distance_from_the_void_Å": 4.5, "at_the_start": {"neighbours": {"Al": {"count": 2, "shortest_Å": 2.7, "mean_Å": 2.84}, "N": {"count": 3, "shortest_Å": 1.92, "mean_Å": 1.99}, "Ti": {"count": 7, "shortest_Å": 2.48, "mean_Å": 2.95}}, "charge_e": 0.43, "volume_Å³": 18.0, "moment_μB": 0.0}, "host_atoms_displaced_over_1_Å_at_the_start": {"N": 1, "Ti": 1}, "rise_in_the_cell's_pressure_on_insertion_GPa": 1.11, "estimated_change_at_a_relaxed_volume_eV": {"solution_energy": -0.03, "barrier": -0.08}, "at_the_top": {"neighbours": {"Al": {"count": 2, "shortest_Å": 2.59, "mean_Å": 2.67}, "N": {"count": 2, "shortest_Å": 1.88, "mean_Å": 1.97}, "Ti": {"count": 5, "shortest_Å": 2.42, "mean_Å": 2.78}}, "charge_e": -0.06, "volume_Å³": 19.2, "moment_μB": 0.0, "cell's_moment_μB": 1.4}, "moving_most_across_the_top": "the guest", "at_the_end": {"neighbours": {"Al": {"count": 2, "shortest_Å": 2.46, "mean_Å": 2.49}, "N": {"count": 5, "shortest_Å": 1.99, "mean_Å": 2.24}, "Ti": {"count": 4, "shortest_Å": 2.53, "mean_Å": 2.71}}, "charge_e": 0.29, "volume_Å³": 17.9, "moment_μB": 0.0, "cell's_moment_μB": 1.2}, "jump_Å": 2.15, "neighbours_left_behind": 7, "other_atoms_that_moved_over_1_Å": ["Ti 1.4"], "band": [[0.0, 0.0], [0.9, 1.64], [1.6, 0.43], [1.9, 0.64], [2.1, 0.77], [2.0], [1.8, 0.83], [2.1, 0.3], [2.5, 0.29], [2.5, 0.27], [2.1, 0.35]], "band's_warnings": ["neb_end_point"], "other_bands'_tops_eV": ["1.64", "1.64", "1.06 (to no well)", "3.07 (unfinished)"], "moved_with_spin": false, "rise_in_the_cell's_pressure_from_start_to_top_GPa": 1.02}}, {"cell": 3, "solution_energy_eV": {"r²SCAN": 0.89, "PBEsol": 0.57, "RPBE": 0.91}, "barrier_eV": {"r²SCAN": 3.26, "PBEsol": 3.02, "RPBE": 2.88}, "top_over_the_element_eV": {"r²SCAN": 4.15, "PBEsol": 3.59, "RPBE": 3.79}, "end_over_start_eV": {"r²SCAN": 2.66, "PBEsol": 2.06, "RPBE": 2.39}, "log10_of_the_hop's_rate_per_s": {"100 °C": {"r²SCAN": -31.1, "PBEsol": -27.9, "RPBE": -26.0, "spread": 5.1}, "400 °C": {"r²SCAN": -11.2, "PBEsol": -9.5, "RPBE": -8.4, "spread": 2.8}}, "in_r²SCAN": {"start's_distance_from_the_void_Å": 2.1, "at_the_start": {"neighbours": {"N": {"count": 2, "shortest_Å": 1.98, "mean_Å": 2.04}, "Ti": {"count": 8, "shortest_Å": 2.39, "mean_Å": 2.91}}, "charge_e": -0.22, "volume_Å³": 22.0, "moment_μB": 0.0, "cell's_moment_μB": 1.0}, "host_atoms_displaced_over_1_Å_at_the_start": {"N": 1, "Ti": 1}, "rise_in_the_cell's_pressure_on_insertion_GPa": 1.27, "estimated_change_at_a_relaxed_volume_eV": {"solution_energy": -0.04, "barrier": -0.09}, "at_the_top": {"neighbours": {"Al": {"count": 2, "shortest_Å": 2.76, "mean_Å": 2.81}, "N": {"count": 3, "shortest_Å": 1.99, "mean_Å": 2.09}, "Ti": {"count": 7, "shortest_Å": 2.41, "mean_Å": 2.95}}, "charge_e": -0.04, "volume_Å³": 21.0, "moment_μB": 0.0, "cell's_moment_μB": 1.2}, "moving_most_across_the_top": "Ti, 2.4 Å from the guest", "at_the_end": {"neighbours": {"Al": {"count": 2, "shortest_Å": 2.68, "mean_Å": 2.7}, "N": {"count": 4, "shortest_Å": 1.96, "mean_Å": 2.12}, "Ti": {"count": 5, "shortest_Å": 2.45, "mean_Å": 2.71}}, "charge_e": 0.15, "volume_Å³": 19.1, "moment_μB": 0.0, "cell's_moment_μB": 0.9}, "jump_Å": 2.5, "neighbours_left_behind": 6, "other_atoms_that_moved_over_1_Å": ["Ti 2.4", "Ti 1.6"], "band": [[0.0, 0.0], [0.2, 0.54], [0.8, 2.08], [1.4, 2.52], [1.4, 2.33], [1.3, 2.28], [1.5, 2.72], [2.1, 3.27], [2.4, 2.88], [2.5, 2.7], [2.5, 2.68]], "other_bands'_tops_eV": ["3.73 (unfinished)", "3.83 (unfinished)", "3.99 (unfinished)", "4.49 (unfinished)", "4.50 (unfinished)"], "moved_with_spin": false, "rise_in_the_cell's_pressure_from_start_to_top_GPa": 1.0}}, {"cell": 3, "solution_energy_eV": {"r²SCAN": 1.45, "PBEsol": 1.0, "RPBE": 1.6}, "barrier_eV": {"r²SCAN": 2.02, "PBEsol": 2.21, "RPBE": 1.82}, "top_over_the_element_eV": {"r²SCAN": 3.47, "PBEsol": 3.22, "RPBE": 3.41}, "end_over_start_eV": {"r²SCAN": 0.82, "PBEsol": 0.88, "RPBE": 0.77}, "log10_of_the_hop's_rate_per_s": {"100 °C": {"r²SCAN": -14.4, "PBEsol": -17.0, "RPBE": -11.7, "spread": 5.3}, "400 °C": {"r²SCAN": -2.0, "PBEsol": -3.4, "RPBE": -0.5, "spread": 2.9}}, "in_r²SCAN": {"start's_distance_from_the_void_Å": 1.4, "at_the_start": {"neighbours": {"N": {"count": 5, "shortest_Å": 2.03, "mean_Å": 2.19}, "Ti": {"count": 7, "shortest_Å": 2.56, "mean_Å": 2.84}}, "charge_e": 0.74, "volume_Å³": 15.8, "moment_μB": 0.0, "cell's_moment_μB": 1.9}, "host_atoms_displaced_over_1_Å_at_the_start": {"Ti": 1}, "rise_in_the_cell's_pressure_on_insertion_GPa": 0.4, "estimated_change_at_a_relaxed_volume_eV": {"solution_energy": -0.01, "barrier": -0.05}, "at_the_top": {"neighbours": {"Al": {"count": 1, "shortest_Å": 2.45, "mean_Å": 2.45}, "N": {"count": 2, "shortest_Å": 1.99, "mean_Å": 2.02}, "Ti": {"count": 6, "shortest_Å": 2.41, "mean_Å": 2.87}}, "charge_e": -0.39, "volume_Å³": 21.7, "moment_μB": 0.0, "cell's_moment_μB": 0.6}, "moving_most_across_the_top": "the guest", "at_the_end": {"neighbours": {"Al": {"count": 2, "shortest_Å": 2.43, "mean_Å": 2.78}, "N": {"count": 4, "shortest_Å": 2.03, "mean_Å": 2.17}, "Ti": {"count": 5, "shortest_Å": 2.47, "mean_Å": 2.75}}, "charge_e": 0.06, "volume_Å³": 19.5, "moment_μB": 0.0, "cell's_moment_μB": 0.4}, "jump_Å": 2.02, "neighbours_left_behind": 7, "other_atoms_that_moved_over_1_Å": ["Ti 1.3"], "band": [[0.0, 0.0], [0.1, 0.1], [0.3, 0.8], [0.7, 1.1], [0.9, 1.36], [1.5, 1.98], [1.8, 1.25], [2.0, 0.81]], "other_bands'_tops_eV": ["2.00", "2.15", "2.23 (unfinished)", "2.23 (unfinished)", "3.54 (unfinished)"], "moved_with_spin": false, "rise_in_the_cell's_pressure_from_start_to_top_GPa": 0.98}}], "run_times": ["a search for paths on the learned potential PET-MAD-S 1.6 (121 atoms): 5,721 s on 16 vCPUs (AMD EPYC).", "r²SCAN relaxations and elastic bands in our DFT code, for a guest in a void, 14 runs (121 atoms): 43 to 158 s each on one H100.", "searches for saddles and their ends with a learned potential, and not DFT, 7 runs (121 atoms): 49 to 144 s each on one shared H100.", "searches for lower electronic states, and single points in r²SCAN, PBEsol and RPBE, in our DFT code, 8 runs (120 to 121 atoms): 42 to 170 s each on one H100.", "a search for paths on the learned potential PET-MAD-S 1.6 (121 atoms): 2,571 s on 4 vCPUs (AMD EPYC).", "r²SCAN relaxation of an element's crystal in our DFT code (2 atoms): 13 s on 8 vCPUs (AMD EPYC).", "PBEsol relaxation of an element's crystal in our DFT code (2 atoms): 9 s on 8 vCPUs (AMD EPYC).", "RPBE relaxation of an element's crystal in our DFT code (2 atoms): 10 s on 8 vCPUs (AMD EPYC).", "searches for lower electronic states, and single points in r²SCAN, PBEsol and RPBE, in our DFT code, 2 runs (120 atoms): 34 to 71 s each on one H200."]}